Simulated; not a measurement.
{"formula": "Mn2TiO6", "space_group": "P-31m", "property": "electronic permittivity and Born charges", "method": {"name": "HSE06 perturbation theory, with the ions held, on the structure from r²SCAN+U (U = 1.7 eV on Mn and 1.4 eV on Ti), in its magnetic order", "program": "dft", "known_error": "In our tests of HSE06 on 15 magnetic insulators, beside four in which it gave no value or didn't finish, the electronic permittivity was typically 6% from the measured one, and no crystal's mean error was much over 10%, except in two compounds of Eu, whose values were 20 and 51% too high."}, "notes": ["The indices and the reflectance, at normal incidence, hold well below the gap and above the vibrations, and the polarisability is by Clausius and Mossotti's relation. A single permittivity is a mean over directions, and the single index and the reflectance follow from the mean electronic permittivity. The principal indices are listed lowest first, and the birefringence is their spread.", "Tensors have x along a and y in the plane of a and b, and a Born tensor is that of the atom at its site's listed position, with a row for each direction of the field.", "The structure's stability wasn't tested in HSE06.", "The remaining notes are on the crystal's structure and ground state.", "In our tests on oxides, the gap in r²SCAN with a U missed measured ones by 0.5 eV on average, and was about as often too wide as too narrow.", "r²SCAN+U can choose the wrong magnetic order, or give one to a crystal that really has none."], "values": {"electronic_permittivity": 7.55, "refractive_index": 2.75, "principal_refractive_indices": [2.65, 2.796, 2.796], "birefringence": 0.147, "reflectance_below_the_gap": 0.218, "electronic_polarisability_Å3_per_formula_unit": 14.0, "electronic_permittivity_tensor": [[7.82, 0, 0], [0, 7.82, 0], [0, 0, 7.02]], "born_charges_e": [{"site": "Mn", "mean": 4.84, "tensor": [[5.49, 0, 0], [0, 5.49, 0], [0, 0, 3.55]]}, {"site": "Ti", "mean": 7.39, "tensor": [[6.78, 0, 0], [0, 6.78, 0], [0, 0, 8.61]]}, {"site": "O", "mean": -2.85, "tensor": [[-2.96, 0, 1.7], [0, -2.96, 0], [2.0, 0, -2.62]]}]}, "structure": {"cell": {"a": 4.78, "c": 4.326}, "sites": [["Mn", "2c", "1/3", "2/3", 0], ["Ti", "1b", 0, 0, 0.5], ["O", "6k", 0.3402, 0, 0.2388]], "relaxed_in": "r²SCAN+U (U = 1.7 eV on Mn and 1.4 eV on Ti)", "starting_structure": "a calculated one from the Open Quantum Materials Database"}, "ground_state": {"method": "r²SCAN+U", "program": "dft", "energy_above_hull_meV_per_atom": 27, "magnetic_order": "antiferromagnetic"}, "run_times": {"this_property": ["HSE06 single point (18 atoms, 32 k-points, spin-polarised): 29 s on 16 vCPUs (Intel Xeon).", "HSE06 DFPT permittivity and Born charges with their ground state (18 atoms, 32 k-points, further k-points of its own for the field's response, spin-polarised): 2.7 min on 16 vCPUs (AMD EPYC).", "Together these used 51 vCPU-minutes."]}}